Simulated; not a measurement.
{"formula": "Na4FeI6F", "space_group": "F-43m", "property": "magnetocrystalline anisotropy and orbital moments", "method": {"name": "r²SCAN with spin–orbit coupling, in the projected form, by second variation", "program": "dft", "known_error": "On insulators with first-row d³ or high-spin d⁵ ions in our tests, it missed the measured anisotropy by up to 0.35 meV per magnetic atom. On eight of those in the DFT code, second variation missed by up to 0.13 meV, which was half of that crystal's measured value, and gave the wrong sign for one with a tiny anisotropy. r²SCAN has no unique form for spins that can tilt. On 60 random magnets with small cells, in the DFT code but with older PAW data and coarser k-meshes, the spin–orbit part in its multicollinear form, which we trust less, differed from the projected form's by a median of 21%, and had the other sign for 6. In the projected form, second variation came within 10% of self-consistent runs for 56 of the 58 of those that had both."}, "notes": ["None of the insulators with first-row d³ or high-spin d⁵ ions that we set against measurement had a measured anisotropy over 0.3 meV per magnetic atom. Where the calculated one was larger, PBE and r²SCAN have differed by as much as a factor of two or three.", "The anisotropy is for 0 K, and includes the dipolar energy. We haven't tested the orbital moments against measurements.", "The remaining notes are on the crystal's structure and ground state.", "In our tests on five chlorides and bromides, the gap in r²SCAN with a U was up to 1.5 eV too narrow. We have tested no fluoride, whose gap may be several eV too narrow.", "With spin–orbit coupling a gap in r²SCAN+U+rVV10 is usually too narrow, so it needn't be nearer the real one than the gap without.", "r²SCAN+U+rVV10 can choose the wrong magnetic order, or give one to a crystal that really has none."], "caution": "The crystal's structure or ground state is in some doubt; see the notes after the results.", "values": {"anisotropy_constant_MJ_per_m3": -0.11, "anisotropy_energy_meV_per_magnetic_atom": -0.33, "easy_plane_at_right_angles_to": "c", "direction_is_clear_of_the_known_error": false, "orbital_moments_μB": {"spins along c": {"Fe": 0.108, "I": 0.026}, "spins along a": {"Fe": 0.108, "I": 0.025}}}, "structure": {"cell": {"a": 12.411}, "sites": [["Na", "16e", 0.3512, 0.3512, 0.3512], ["Fe", "4a", 0, 0, 0], ["I", "24f", 0.2259, 0, 0], ["F", "4c", 0.25, 0.25, 0.25]], "relaxed_in": "r²SCAN+U+rVV10 (U = 2.5 eV on Fe)", "starting_structure": "a calculated one, made by putting other elements into a structure from the Materials Project or the Crystallography Open Database and relaxing it with the learned potential PET-OMat"}, "ground_state": {"method": "r²SCAN+U+rVV10", "program": "dft", "energy_above_hull_meV_per_atom": 186, "magnetic_order": "antiferromagnetic"}, "notes_on_the_results": {"notes": ["In the calculated order, spins are opposed in 2/3 of the Fe–Fe pairs at 8.78 Å and in none at 12.41 Å. The real crystal's pattern can be another.", "Spin–orbit coupling is added to the collinear state by second variation. In r²SCAN the spin moments within atomic spheres are Fe ±3.89, I ±0.10 μB. This calculation leaves out the U, so its moments and gap differ from the ground state's. Without spin–orbit coupling, and on a rough k-mesh, the gap is about 0.9 eV.", "The spins come out lying in the plane at right angles to c. Along c they cost 0.330 meV per magnetic atom more, so K = −0.111 MJ/m³, to within about 0.010 from the k-points and their smearing. In our tests on insulators semilocal functionals have missed by as much as this K, so which direction is easiest is in some doubt. The order has less symmetry than the crystal, and this is for the domain whose spins are reversed by the shortest step along [011] and kept by that along [110].", "In meV per magnetic atom, the energy along a less that along c is made of −0.320 from spin–orbit coupling in second variation and −0.010 from the dipolar fields between the atoms (without a sample's shape). Half the change in each element's spin–orbit energy is Na +0.000, Fe +0.014, I −0.332, F +0.000. That splits what two elements cause together equally between them, and would add up to the first part if second order were exact.", "Orbital moments are means over a site's atoms, projected on orthogonalised (Löwdin) atomic orbitals, in second variation, and positive where parallel to the atom's spin.", "The dipolar part is summed over the spin density of the run without spin–orbit coupling. It leaves out each atom's field on itself, taking an atom to be all the points that lie nearest to it.", "In its projected form, r²SCAN sees the spin density only along the direction that is being tested, so a tilt of the spins away from that direction has no exchange field.", "The finest k-mesh has 216 points, with a smearing of 0.05 eV. The directions are compared by their free energies at that smearing. The PAW data and the cutoff, of 627 eV, are the defaults of the DFT code.", "The remaining notes are on the crystal's structure and ground state.", "The ground state's band edges weren't searched for again with spin–orbit coupling, so its gap with that may be too wide."]}, "run_times": {"this_property": ["r²SCAN single point, 2 runs (24 atoms, spin-polarised): 17 s (3×3×3 k-mesh) and 27 s (18 k-points) on 16 vCPUs (Intel Xeon).", "NumPy and SciPy, dipolar sum over the spin density: 14 s on 16 vCPUs (Intel Xeon).", "r²SCAN single point with force-theorem magnetic anisotropy, continued from the converged state (24 atoms, 3×3×3 k-mesh, 6×6×6 k-mesh for the non-self-consistent bands, spin-polarised): 4.8 min on 16 vCPUs (Intel Xeon).", "Together these used 92 vCPU-minutes."]}}